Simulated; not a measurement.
{"property": "capture of carriers at a defect's level", "host": "α-Al₂O₃", "formula": "Al2O3", "space_group": "R-3c", "defect": "an interstitial Ta", "symbol": "Ta_i", "level": "(+3/+2)", "method": "Every value is calculated by DFT, and not measured, in our plane-wave PAW DFT code. Each is under its method's name: the screened hybrid HSE06; DD-r²SCAN, which is r²SCAN with a share of 1/ε∞ = 0.322 of unscreened exact exchange; the middle-range hybrid HISS; or plain r²SCAN, whose gap is too narrow. The cell has 190 sites, on r²SCAN's lattice, with one mean-value k-point and smooth cutoffs centred on 510 eV (HSE06 and HISS) and 540 eV (DD-r²SCAN and r²SCAN). Each charge's start came from a search of many sites, shapes and spins in r²SCAN and HSE06. HSE06 relaxed those starts. To find two states that a downhill path joins, one charge's structure is then given the other charge and relaxed. Each method relaxed both states at those spins, and followed each along the line through the minima, with closed shells kept unpolarised. Lower electronic states were searched for at both minima's structures, and not at the other points. The points take a looser SCF tolerance than the default, which moved a test's energy by under 0.2 meV. Where the carrier leaves its orbital on the defect, the difference of the two curves is extended as a straight line. Levels have Kumagai and Oba's correction (Phys. Rev. B 89, 195205), and count from that method's own band edges. The ions beyond the cell are added, as a second vibration that a point charge displaces, to the relaxation energies, Huang–Rhys factors, light, barriers and cross-sections. Cross-sections follow Alkauskas, Yan and Van de Walle (Phys. Rev. B 90, 075202), on each method's anharmonic curves. All take HSE06's electron–phonon coupling with the bands within 26 meV of the edge, uncorrected for the cell's charge, and a point charge's Sommerfeld factor at HSE06's harmonic mean mass. That analysis is by our own code. There is no spin–orbit coupling, dispersion term, vibrational entropy or narrowing of the gap by vibrations.", "lab_check": {"result": "This kind missed most of the marks that were set before it was compared with measurements. Only its levels passed. The figures are HSE06's, mostly for Si, Ge and GaN, and no gate oxide or silicon nitride was checked.", "levels": "Passed in HSE06 and DD-r²SCAN, and missed in the other two. 55 of 57 were found, and missed by 0.13 eV on average (10% of the gap), and by up to 0.67. DD-r²SCAN's missed by 0.13, HISS's by 0.18 and r²SCAN's by 0.28. Differences within a host missed by 0.14 eV, which is 90% of their mean size, though those over 0.2 eV had the right sign in 93% of pairs. The only three in oxides (Ga₂O₃ and ZnO) were all about 0.4 eV too shallow (34 to 71% of their depth). HSE06's gaps of GaN and AlN are 8% too narrow, and the other hybrids' 5 to 16% too wide. Oxides' gaps may be further off.", "relaxation_energies": "Missed. 20 were too large by 0.17 eV on average (53% of the measured mean), as an offset and not a factor, and the other hybrids' were larger still. In GaN about 0.07 eV of that comes from how the measured ones are defined. Changes within a host were good to 28%, and those over 0.1 eV had the right sign in 96% of pairs. Ten phonon energies were 37% too low, largely as they leave out the ions beyond the cell.", "light": "Missed. All 16 energies were too low, by 0.45 eV on average (17%; DD-r²SCAN's missed by 12% and HISS's by 11%) and by up to 1.3 in ZnO, though changes over 0.2 eV within a host all had the right sign. Ten widths in GaN were within 11% on average, but their order was unreliable.", "cross_sections": "Missed badly. 30 of 44 got a value. The 16 that release under three times their relaxation energy were off by a median factor of 10, and by up to 10⁵. The other 14 were off by a median factor of about 6,000, and by up to 10¹⁰ or more, nearly all too low, as were all 7 at attractive centres.", "barriers": "Missed. The cross-sections' own had a value for only 11, which missed by 0.02 eV on average, or as much as their size. Of the 16 classical barriers on the curves, 8 were under 0.1 eV, and the rest were 0.12 to 2.3 eV. So a high barrier or a small cross-section here doesn't show that the real capture is slow."}, "known_error": "A random sample, of 69 levels of 25 defects, was repeated in HSE06 in a cell about twice as large, at one k-point. In gaps over 2 eV the levels moved by 0.3% of the gap on average, the relaxation energies by 1.5% of their mean and the barriers by 5% of theirs. In narrower gaps those were 1.3%, 7% and 27%, the last mostly in a few cases. Cross-sections typically moved under twofold, but at worst by over 10⁵ (in Ge). By the later, fuller set of those repeats, about one in nine distances between the minima, and one in seven Huang–Rhys factors, moved by 10% or more. Searching 26 crossings in all coordinates changed their barriers by about 20% of their mean, and lowered 5 by over 0.1 eV. In a small cell, VASP's HSE06 repeated 172 sums of the two relaxation energies to 0.3% of their mean in the wider gaps, and to 0.5% in the narrower. In one more it ended in another electronic state, and was 55% higher. A barrier that rests on an extended curve is rough. Searching 47 defects again, with three times the random moves, found a state that was over 0.1 eV lower at 5 of their 154 stable charges (3%), all in oxides.", "definitions": "Q is the mass-weighted distance along the straight line from the higher charge's minimum (x = 0) to the lower's (x = 1). A charge's relaxation energy is its energy at the other's structure above its own minimum. Its phonon energy is from the cell's curvature along Q about that minimum, and its Huang–Rhys factor counts the phonons in its relaxation. A barrier on the curves is the least classical energy at which the two states meet, with the carrier at its band's edge. Tunnelling or a crossing off the line can make a real activation energy far lower, and a repulsive centre's field adds to it. Marcus's is (released − λ)²/4λ, for the mean relaxation energy λ, where the two are within twofold. A capture is inverted if it releases more than the final charge's relaxation energy. Light's energies are vertical ones, between the level and that band's edge. They're given where they lie in the gap and both charges keep the carrier on the defect, and don't show that it glows. A width is at half height, for a Gaussian. It takes one vibration along the line for all those in the cell, and so is narrower than they would give wherever soft and stiff ones both take part. A cross-section is for direct capture by many phonons alone, into one final structure, and is the coefficient over √(3kT/m), with the density-of-states mass. It leaves out capture through excited or hydrogen-like states, other vibrations, Auger capture and light, so a real one can be far larger. The carrier is taken to be in its band, though many oxides trap holes by themselves. A host's atom between the sites, with an empty site beside it, has sometimes just swung aside by about 1 Å, with its bonds whole. A small v is a vacancy.", "notes_with_values_in_HSE06_unless_they_name_another_method": ["Some of these results are doubtful; see the notes after them."], "band_gap_eV": {"HSE06": 8.11, "DD-r²SCAN": 10.15, "HISS": 9.45, "r²SCAN": 7.15}, "level_above_valence_band_eV": {"HSE06": 5.41, "DD-r²SCAN": 6.42, "HISS": 6.04, "r²SCAN": 4.66}, "distance_between_the_minima_u½Å": {"HSE06": 1.47, "DD-r²SCAN": 1.39, "HISS": 1.35, "r²SCAN": 1.55}, "longest_move_of_an_atom_Å": {"HSE06": 0.1, "DD-r²SCAN": 0.1, "HISS": 0.09, "r²SCAN": 0.12}, "part_of_each_relaxation_energy_from_ions_beyond_the_cell_eV": 0.39, "states": [{"charge": 3, "net_spin_μB": 0, "structure_in_HSE06": "One Al lies between the sites, with 6 O at 1.87 to 1.90 Å and 1 Al at 2.37 Å. One Ta lies 0.75 Å from a 6-fold site of Al, with 6 O at 1.89 to 2.30 Å. Those two atoms are 2.52 Å apart. Of the host's other atoms, these have drawn apart: O–Al from 1.97 to 2.66 Å, O–Al from 1.97 to 2.66 Å and O–Al from 1.97 to 2.66 Å.", "relaxation_energy_eV": {"HSE06": 1.17, "DD-r²SCAN": 1.21, "HISS": 1.19, "r²SCAN": 1.18}, "phonon_energy_meV": {"HSE06": 55, "DD-r²SCAN": 60, "HISS": 61, "r²SCAN": 52}, "Huang_Rhys_factor": {"HSE06": 18.0, "DD-r²SCAN": 17.0, "HISS": 17.0, "r²SCAN": 19.0}}, {"charge": 2, "net_spin_μB": 1, "structure_in_HSE06": "One Al lies between the sites, with 6 O at 1.88 to 1.92 Å and 1 Al at 2.37 Å. One Ta lies 0.69 Å from a 6-fold site of Al, with 6 O at 1.95 to 2.33 Å and 2 Al at 2.43 to 2.46 Å. Those two atoms are 2.46 Å apart. Of the host's other atoms, these have drawn apart: O–Al from 1.97 to 2.66 Å and O–Al from 1.97 to 2.64 Å.", "relaxation_energy_eV": {"HSE06": 1.13, "DD-r²SCAN": 1.19, "HISS": 1.17, "r²SCAN": 1.13}, "phonon_energy_meV": {"HSE06": 54, "DD-r²SCAN": 59, "HISS": 60, "r²SCAN": 52}, "Huang_Rhys_factor": {"HSE06": 17.0, "DD-r²SCAN": 17.0, "HISS": 17.0, "r²SCAN": 18.0}}], "electron_capture": {"reaction": "Ta_i(+3) + e⁻ → Ta_i(+2)", "centre": "attractive", "energy_released_eV": {"HSE06": 2.7, "DD-r²SCAN": 3.73, "HISS": 3.4, "r²SCAN": 2.49}, "barrier_rests_on_an_extended_curve_in": "HSE06, DD-r²SCAN, HISS and r²SCAN", "Marcus's_barrier_eV": {"HSE06": 0.52, "DD-r²SCAN": 1.33, "HISS": 1.04, "r²SCAN": 0.38}, "emitted_light_eV": {"HSE06": 1.57, "DD-r²SCAN": 2.54, "HISS": 2.23, "r²SCAN": 1.36}, "its_width_at_0_K_eV": {"HSE06": 0.66, "DD-r²SCAN": 0.69, "HISS": 0.7, "r²SCAN": 0.65}, "absorbed_light_that_frees_the_carrier_eV": {"HSE06": 3.87, "DD-r²SCAN": 4.94, "HISS": 4.59, "r²SCAN": 3.67}, "doubts_on_the_cross_section": "An attractive centre often captures much faster through its hydrogen-like states.", "direct_multiphonon_cross_section_at_300_K_cm²": {"HSE06": 1.8e-17, "DD-r²SCAN": 2e-22, "HISS": 1.4e-20, "r²SCAN": 1.3e-16}, "its_range_among_the_hybrids_in_decades": 5.0, "in_HSE06": {"coupling_eV_per_u½Å": 0.056, "coupling_taken_at": "Ta_i(+2)", "Sommerfeld_factor_at_300_K": 30.0, "coefficient_at_300_K_cm³_per_s": 3.5e-10, "cross_section_cm²": {"150 K": 1.8e-17, "450 K": 3.5e-17}, "its_activation_energy_near_300_K_eV": 0.03}}, "hole_capture": {"reaction": "Ta_i(+2) + h⁺ → Ta_i(+3)", "centre": "repulsive", "energy_released_eV": {"HSE06": 5.41, "DD-r²SCAN": 6.42, "HISS": 6.04, "r²SCAN": 4.66}, "barrier_on_the_curves_eV": {"HSE06": "over 2.5", "DD-r²SCAN": "over 2.5", "HISS": "over 2.5", "r²SCAN": "over 2.5"}, "Marcus's_barrier_eV": {"HSE06": "over 2.5", "DD-r²SCAN": "over 2.5", "HISS": "over 2.5", "r²SCAN": "over 2.5"}, "emitted_light_eV": {"HSE06": 4.25, "DD-r²SCAN": 5.21, "HISS": 4.85, "r²SCAN": 3.48}, "its_width_at_0_K_eV": {"HSE06": 0.69, "DD-r²SCAN": 0.71, "HISS": 0.71, "r²SCAN": 0.68}, "absorbed_light_that_frees_the_carrier_eV": {"HSE06": 6.55, "DD-r²SCAN": 7.61, "HISS": 7.22, "r²SCAN": 5.79}, "doubts_on_the_cross_section": "In HSE06 the capture releases over three times its relaxation energy, where one vibration gives far too little, and other routes usually take over. A point charge overstates the repulsion of so heavy or weakly screened a carrier.", "direct_multiphonon_cross_section_at_300_K_cm²": {"HSE06": "under 1e-24", "DD-r²SCAN": "under 1e-24", "HISS": "under 1e-24", "r²SCAN": "under 1e-24"}, "in_HSE06": {"coupling_eV_per_u½Å": 0.019, "coupling_taken_at": "Ta_i(+2)", "Sommerfeld_factor_at_300_K": 5.9e-06}}, "agreement_between_methods": {"the_level_lies": {"in the gap's upper half": "HSE06, DD-r²SCAN, HISS and r²SCAN"}, "the_lower_barrier_on_the_curves_is": {"the electron's": "HSE06, DD-r²SCAN, HISS and r²SCAN"}, "the_electron's_capture_is": {"inverted": "HSE06, DD-r²SCAN, HISS and r²SCAN"}, "the_hole's_capture_is": {"inverted": "HSE06, DD-r²SCAN, HISS and r²SCAN"}, "range_of_λ_among_the_hybrids_as_percent_of_its_mean": 4}, "atoms_in_HSE06": {"orbital_that_takes_the_carrier": "By Löwdin's projections at x = 0.5 and one k-point, which can make like atoms differ, it has 78% on Ta1 (mostly d) and 5% on O5 (mostly p), and 0% on the half of the atoms that is furthest from the defect.", "bonds_and_near_distances_that_change_most_Å_from_+3_to_+2": ["O5–Ta1 1.888 → 1.971", "O4–Ta1 1.888 → 1.963", "O6–Ta1 1.888 → 1.951", "Al6–O4 1.825 → 1.764", "Al5–O1 2.046 → 1.986", "Al4–O3 2.046 → 1.990"], "columns": "atom | place at x = 0, in Å from the defect's middle | move to x = 1, in Å | moments at x = 0 and 1, in μB | Bader charges likewise", "nearest_atoms": ["Ta1 | 0.00 0.00 1.26 | -0.03 -0.02 -0.05 | 0.00 0.67 | 1.86 1.36", "Al1 | 0.00 0.00 -1.26 | 0.00 0.00 0.01 | 0.00 0.01 | 2.56 2.56", "O1 | 0.76 -1.45 -0.35 | 0.00 -0.05 -0.03 | 0.00 0.01 | -1.68 -1.69", "O2 | 0.88 1.38 -0.35 | 0.01 0.03 -0.03 | 0.00 0.01 | -1.68 -1.70", "O3 | -1.63 0.07 -0.35 | -0.04 0.02 -0.03 | 0.00 0.01 | -1.68 -1.70", "O4 | -0.91 1.57 1.78 | 0.02 0.09 -0.04 | 0.00 0.06 | -1.50 -1.57", "O5 | 1.81 0.00 1.78 | 0.01 0.02 0.09 | 0.00 0.04 | -1.50 -1.57", "O6 | -0.91 -1.57 1.78 | 0.02 -0.10 0.02 | 0.00 0.04 | -1.50 -1.56", "O7 | -0.71 1.33 -2.42 | 0.00 0.00 -0.01 | 0.00 0.00 | -1.74 -1.74", "O8 | 1.51 -0.05 -2.42 | 0.00 0.00 0.00 | 0.00 0.00 | -1.74 -1.74", "O9 | -0.80 -1.28 -2.42 | -0.01 0.00 0.00 | 0.00 0.00 | -1.74 -1.74", "Al2 | 0.00 0.00 -3.62 | 0.00 0.00 0.00 | 0.00 0.00 | 2.58 2.58", "Al3 | 0.00 0.00 3.74 | -0.01 0.01 -0.10 | 0.00 0.02 | 2.46 2.43", "Al4 | -2.46 1.39 -1.67 | 0.00 0.00 0.01 | 0.00 0.00 | 2.59 2.59", "Al5 | 0.03 -2.83 -1.67 | 0.00 0.00 0.01 | 0.00 0.00 | 2.59 2.59", "Al6 | -0.01 2.85 2.72 | 0.01 0.00 -0.02 | 0.00 0.01 | 2.59 2.59"]}, "curves_in_HSE06": {"columns": "x | Q in u½Å | the cell's energy in eV above its own minimum, of Ta_i(+3) | of Ta_i(+2). Brackets mark a point that the curve leaves out, as one charge's electrons are changing their state there or before it, and a dash one that wasn't obtained.", "points": ["-1.82 | -2.68 | 2.599 | –", "-1.34 | -1.96 | 1.400 | –", "-0.88 | -1.29 | 0.601 | –", "-0.42 | -0.62 | 0.141 | (1.416)", "0.00 | 0.00 | 0.000 | 0.739", "0.25 | 0.37 | 0.048 | 0.419", "0.50 | 0.73 | 0.194 | 0.188", "0.75 | 1.10 | 0.435 | 0.047", "1.00 | 1.47 | 0.771 | 0.000", "1.43 | 2.10 | 1.574 | 0.142", "1.89 | 2.77 | 2.723 | 0.601", "2.35 | 3.45 | 4.208 | 1.401", "2.84 | 4.17 | 6.099 | 2.599"]}, "host_crystal": {"primitive_cell_Å": ["-4.7596 0.0000 0.0000", "2.3798 -4.1219 0.0000", "-2.3798 1.3740 4.3321"], "supercell_matrix": [[-2, -3, -1], [0, 2, -1], [3, 0, -1]], "nearest_image_Å": 12.7, "means_over_directions_in_r²SCAN": {"optical_permittivity": 3.1, "static_permittivity": 10.1, "mean_longitudinal_optical_phonon_meV": 108}, "masses_of_one_band_and_valley_in_HSE06": {"electron": {"density_of_states": 0.38, "harmonic_mean": 0.38}, "hole": {"density_of_states": 2.1, "harmonic_mean": 0.9}}}, "notes_on_the_results": {"notes_with_values_in_HSE06_unless_they_name_another_method": ["This Ta_i(+2) lies 0.04 eV above the lowest that was found at that charge. The level between the two charges' lowest states is at 5.37 eV from the valence band's edge.", "In Ta_i(+2) an atom has taken another's site."]}, "run_times": ["HSE06 relaxation and search for lower electronic states in our DFT code, 3 runs (191 atoms): 20 to 72 s each on one H100.", "HSE06 in our DFT code: both charges' relaxations, the points of both curves, and the searches for lower electronic states (191 atoms): 197 s on one H100.", "HSE06 relaxation of the perfect supercell, and band edges in the primitive cell, in our DFT code (190 atoms): 22 s on one H200.", "HSE06 electron–phonon couplings with the band edges in our DFT code (191 atoms): 92 s on one H100.", "DD-r²SCAN in our DFT code: both charges' relaxations, the points of both curves, and the searches for lower electronic states (191 atoms): 267 s on one H100.", "DD-r²SCAN relaxation of the perfect supercell, and band edges in the primitive cell, in our DFT code (190 atoms): 14 s on one H200.", "HISS in our DFT code: both charges' relaxations, the points of both curves, and the searches for lower electronic states (191 atoms): 427 s on one H100.", "HISS relaxation of the perfect supercell, and band edges in the primitive cell, in our DFT code (190 atoms): 28 s on one H200.", "r²SCAN in our DFT code: both charges' relaxations, the points of both curves, and the searches for lower electronic states (191 atoms): 802 s on 32 vCPUs (Intel Xeon 6975P-C).", "r²SCAN relaxation of the perfect supercell, and band edges in the primitive cell, in our DFT code (190 atoms): 12 s on 32 vCPUs (AMD EPYC)."]}